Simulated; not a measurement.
{"formula": "SrCoSi2", "space_group": "R-3m", "property": "relaxed structure and formation energy", "method": {"name": "r²SCAN", "program": "dft", "known_error": "On magnetic metals in our tests, it missed measured formation enthalpies by 0.08 eV per atom and volumes by 2% on average. Its competing phases and elements may have used any of our builds. Put on one zero, their energies agreed within 0.13 meV per atom in nine of ten, but about one magnetic run in fifty ended in another state."}, "notes": ["A learned potential took the relaxation's first steps, and DFT finished it. No distortion of lower symmetry was looked for, except any that an order of spins or orbitals brings, so the crystal may be unstable against one.", "The hull is built from a list of measured and predicted phases of these elements, in the same method. Most of those were relaxed by a learned potential and then loosely by DFT, which in a few left the potential's cell as it was.", "In our tests the cohesive energies of 22 transition metals missed by 0.4 eV per atom on average, and a compound carries its elements' errors in proportion.", "The states at the Fermi level are averaged over about 0.1 eV.", "The formation energy is relative to fcc Sr (ferromagnetic in r²SCAN, unlike the real metal; the moments lower that metal by about 8 meV per Sr atom), ferromagnetic fcc Co (lower in r²SCAN than its usual form) and diamond Si.", "Our list of phases has no other structure of this formula, so none was compared.", "r²SCAN puts the magnetic metals Cr, Fe and Co too low in energy beside many of their compounds, so one that has been made can seem unstable, most of all where that element is among its competing phases. In our tests, the formation energies of CoSb, Co₂P, Zr₂Co, HfCo₂, FeGe, FeSi and Cr₃Si lay about 0.1 to 0.2 eV per atom above measured ones, but those of Pt's alloys with Cr or Fe (CrPt₃, FePt, FePt₃ and Fe₃Pt) lay about as far below.", "r²SCAN can give a metal moments that are too large, or that the real one lacks, and can choose the wrong order."], "caution": "Some of these results are doubtful; see the notes after them.", "values": {"formation_energy_eV_per_atom": -0.455, "energy_above_hull_meV_per_atom": 58, "cohesive_energy_eV_per_atom": 4.42, "band_gap_eV": 0.0, "states_at_fermi_level_per_eV_per_atom": 0.48, "unenhanced_sommerfeld_coefficient_mJ_per_K2_per_mol_of_atoms": 1.13, "density_g_per_cm3": 4.5, "volume_Å3_per_atom": 18.7, "magnetic_order": "ferromagnetic", "kind_of_order_is_decided_in_this_method": false, "net_moment_μB_per_formula_unit": 0.89, "dimensions_of_bonding": 3, "is_polar": false, "nearest_neighbours_Å": {"Co–Si": 2.33, "Sr–Si": 3.19}, "neighbours": {"Sr": "8 Si (6 at 3.19 and 2 at 3.39 Å), 6 Co at 3.61 Å and 6 Sr at 3.91 Å", "Co": "6 Si at 2.33 Å and 6 Sr at 3.61 Å", "Si": "3 Co at 2.33 Å, 3 Si at 2.53 Å and 4 Sr (3 at 3.19 and 1 at 3.39 Å)"}, "shortest_distances_of_other_pairs_Å": {"Co–Co": 3.91}, "lowest_mixture_of_other_formulas": [{"formula": "CoSi", "space_group": "P2_13", "share_of_atoms": 0.5, "formation_energy_eV_per_atom": -0.479, "structure_is_from": "the Materials Project"}, {"formula": "SrSi", "space_group": "Cmcm", "share_of_atoms": 0.5, "formation_energy_eV_per_atom": -0.547, "structure_is_from": "the Materials Project"}], "energy_above_that_mixture_meV_per_atom": 58}, "structure": {"cell": {"a": 3.914, "c": 16.909}, "sites": [["Sr", "3a", 0, 0, 0], ["Co", "3b", 0, 0, 0.5], ["Si", "6c", 0, 0, 0.2005]], "relaxed_in": "r²SCAN", "before_relaxation": {"source": "a calculated one from the Alexandria database", "space_group": "R-3m", "cell": {"a": 3.929, "c": 16.902}, "sites": [["Sr", "3a", 0, 0, 0], ["Co", "3b", 0, 0, 0.5], ["Si", "6c", 0, 0, 0.2018]]}}, "notes_on_the_results": {"notes": ["The magnetic order is undecided, since the lowest states are too close to rank with confidence."]}, "run_times": {"relaxation_and_ground_state": ["The learned potential PET-OMat, first guess at the structure, which DFT may not use (4 atoms): 7 s on 4 vCPUs (Intel Xeon).", "r²SCAN single point, 6 runs: from 5 s (4 atoms, 196 k-points, spin-polarised) to 11 s (8 atoms, 392 k-points, spin-polarised, light settings) on 4 vCPUs (Intel Xeon), summing to 49 s.", "r²SCAN single point, 5 runs (spin-polarised): from 6 s (8 atoms, 392 k-points, light settings) to 46 s (16 atoms, 216 k-points, light settings) on 16 vCPUs, summing to 87 s.", "r²SCAN relaxation (4 atoms, 500 k-points, spin-polarised, 5 steps): 18 s on 4 vCPUs (Intel Xeon).", "r²SCAN relaxation, 3 runs (spin-polarised): from 5 s (8 atoms, 338 k-points, 4 steps) to 22 s (4 atoms, 2,916 k-points, 5 steps) on 16 vCPUs, summing to 47 s.", "r²SCAN single point with band energies (4 atoms, 3,136 k-points, bands at 300 k-points, spin-polarised): 15 s on 16 vCPUs (Intel Xeon).", "Together these used 45 vCPU-minutes."]}}